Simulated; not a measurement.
{"formula": "Ca4Cu3Ag", "space_group": "Pmm2", "property": "Bader charges", "method": {"name": "r²SCAN, with Bader's analysis of the density", "program": "our DFT code", "known_error": "In our tests on over 100 crystals, our DFT code's and VASP's mean charges of an element differed by 0.01 e in the median, and by about 0.3 e at most, in perchlorates, where our DFT code's match a calculation with all the electrons."}, "notes": ["Sites are numbered by element in the order of the structure's list, and are given only where an element's atoms differ by 0.05 e or more.", "A Bader charge is not an oxidation state: in a salt it's usually smaller, and in an alloy it also counts how the atoms share the space.", "Our own script averages the atoms' charges, and gives any maximum of the density on a bond between two like atoms of a non-metal or metalloid to those atoms.", "Electrons between the atoms, as in an electride, count as an atom's unless the density has a maximum there."], "values": {"mean_charges_e": {"Ca": 1.31, "Cu": -1.27, "Ag": -1.44}, "charges_of_unlike_sites_e": {"Cu1": -1.29, "Cu2": -1.3, "Cu3": -1.23}, "mean_basin_volumes_Å3": {"Ca": 16.3, "Cu": 31.4, "Ag": 36.1}}, "structure": {"cell": {"a": 4.194, "b": 4.298, "c": 10.853}, "sites": [["Ca", "1a", 0, 0, 0], ["Ca", "1b", 0, 0.5, 0.2923], ["Ca", "1c", 0.5, 0, 0.5043], ["Ca", "1d", 0.5, 0.5, 0.7805], ["Cu", "1a", 0, 0, 0.6986], ["Cu", "1b", 0, 0.5, 0.5878], ["Cu", "1c", 0.5, 0, 0.2147], ["Ag", "1d", 0.5, 0.5, 0.0787]], "relaxed_in": "r²SCAN", "starting_structure": "a calculated one from the Alexandria database"}, "ground_state": {"method": "r²SCAN", "program": "our DFT code", "energy_above_hull_meV_per_atom": 13, "magnetic_order": "none"}, "run_times": {"this_property": ["Our DFT code, r²SCAN single point with Bader charges (8 atoms, 432 k-points): 59 s on 4 vCPUs (AMD EPYC)."]}}